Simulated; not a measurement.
{"material": "amorphous SiO₂/largely crystalline HfO₂ with an oxide layer of Al, at 10.9×10¹⁴ cations/cm²", "family": "thinner and thicker dipole layers between amorphous silica and largely crystalline hafnia", "design": {"dopant": "Al", "codopant": null, "share": 50, "cations": 12}, "added_cations_1e14_per_cm2": {"Al": 10.88}, "method": "Learned potentials made this structure. NEP89 quenched the two films, and PET-MAD relaxed them, and then, with every mass set to 25 u, melted the middle of the stack at 5000 K, held it at 3200 K for 4.5 ps, cooled it to 1400 K in 9 ps and then to 100 K, and relaxed it. r²SCAN at 500 eV (PAW, Γ point, dipole correction) then relaxed it for up to 12 steps, towards 0.12 eV/Å. Atoms tagged 0 stayed where the potentials put them, and those tagged 2 moved as one body. The undoped stacks' and crystalline oxides' values were calculated beforehand in the DFT code, with the same PAW files. A threshold shift is the vacuum step of a blank, which is the same stack with a layer of HfO₂, less this stack's. The blank's layer has as many cations as this one. What HSE06 adds to the blank is taken from a blank with eight. No cell was tested for whether bonds still join the silica to the hafnia.", "check_against_measurements": "At this dose the method failed its check. With La, Al and Y, mean shifts from the blank were 0.37 V off, where predicting no shift gives 0.29, though the three came out in the measured order. From the stack with no layer, which wasn't the check's zero, they were 0.20 V off. The measured values were interpolated or scaled from other doses, and the other elements and quantities are unchecked at this one. Measured with Al alone, in other stacks: +40 mV for each 10¹⁴/cm² (Suarez-Segovia et al., IEEE Electron Device Letters), and +0.12 V for 0.56 nm of its oxide (Zheng et al., IEEE Transactions on Electron Devices, 2022).", "limits": "There is no silicon channel, gate metal or fixed charge, and the layer was put at the interface by hand. The potentials have no explicit long-range electrostatics. PET-MAD's energies favour large dipoles more than r²SCAN's do, so it probably exaggerates differences between layers. The slab's free faces can set its gap. The melt's height is fixed by an assumed volume for each oxide, which the added thickness mostly repeats.", "note": "This is one small glass. Its step scatters from glass to glass by 0.6 to 1.2 V, depending on the layer, so only the mean of many is a prediction. A state's shares are as the DFT code divides it among the atoms, and another division would give other shares.", "zero_of_the_shifts": "The blank only adds HfO₂ to HfO₂, which should shift nothing, yet its vacuum step lies 0.41 ± 0.05 V from that of the stack with no layer, for an unknown cause. So the zero of these shifts is unsure by about that much, and those from the blank were mostly more negative than the measured ones.", "threshold_shift_of_all_cells_V": {"mean": 0.295, "standard_error": 0.088, "cells": 125, "mean_from_the_stack_with_no_layer": 0.718}, "left_out_of_the_mean_because": "the gap was under 0.2 eV", "r2SCAN": {"vacuum_step_hafnia_less_silica_eV": -3.826, "slab_gap_eV": 0.035, "highest_filled_state_shares": {"Si": 0.05, "O": 0.95, "Hf": 0.0, "Al": 0.0}, "lowest_empty_state_shares": {"Si": 0.0, "O": 0.42, "Hf": 0.54, "Al": 0.04}, "threshold_shift_V": 3.121, "largest_force_left_eV_per_angstrom": 0.095, "dopants": {"Al": {"effective_coordination_number": 4.05, "oxygen_bond_angstrom": 1.796, "share_of_its_oxygens_on_Si": 0.5, "share_of_its_oxygens_on_Hf": 0.52}}, "Si_O_Si_bridges": 37, "oxygens_on_one_Si": 22, "O_O_bonds": 0}, "structure_from_the_learned_potentials": {"cell_angstrom": [10.5, 10.5, 29.0], "elements": "Si Si O O Si O Si O O O O O Si O O O Si O O O O Si O O Si O O O O O Si O O O O O O Si O O Si O O O Si O O O O O O Si O Si O O O Si O Si Si O Si Si Si Si Si O Si O Si O O O O Hf O Hf O O Hf O O Hf Hf Hf O Hf Hf O Hf O O O O O O O O Hf Hf O O O Hf Hf O Hf O O O O O Hf O O Hf Hf O O O Hf O O O O O Hf O O O Hf Hf O O O O Hf Hf Hf O O O O O Al Al Al Al O O O Al Al O O Al O O Al Al O O O Al Al O Al O O O O O O", "tags": "111011001010100101001111001110011000111011100111001000000111101000000110222122221111121121111222212122212212221121122211112111211122212211212121111111111111111111111111111111", "positions_angstrom": [[9.923, 7.631, 11.271], [0.663, 4.878, 11.135], [9.402, 7.804, 9.75], [8.092, 8.083, 7.523], [0.159, 2.669, 8.823], [7.057, 9.953, 18.042], [3.524, 4.917, 7.548], [3.116, 3.634, 6.604], [6.099, 10.368, 12.093], [4.098, 6.416, 5.056], [4.636, 3.571, 11.322], [0.769, 2.7, 5.627], [5.599, 6.653, 11.928], [2.774, 8.664, 6.026], [2.64, 6.227, 7.189], [7.581, 1.884, 9.538], [5.498, 5.743, 5.689], [0.314, 3.916, 9.849], [1.29, 6.825, 5.101], [4.812, 10.078, 5.62], [5.539, 9.606, 9.623], [3.644, 4.711, 10.66], [0.636, 6.512, 11.05], [3.736, 0.603, 10.735], [6.309, 0.128, 5.815], [5.06, 5.32, 7.195], [8.837, 5.754, 14.748], [4.499, 6.079, 10.885], [3.381, 4.514, 9.1], [6.863, 2.955, 7.258], [2.055, 2.389, 6.583], [5.084, 1.701, 8.903], [4.814, 7.113, 13.233], [10.346, 6.828, 7.442], [1.585, 2.335, 8.142], [8.13, 5.674, 8.536], [1.982, 0.316, 15.279], [8.68, 0.93, 10.201], [6.302, 2.419, 12.748], [6.619, 6.899, 5.632], [2.261, 1.384, 14.026], [10.094, 1.256, 9.486], [6.5, 7.829, 11.296], [3.594, 10.123, 8.056], [2.75, 7.057, 5.795], [8.887, 6.914, 12.301], [6.534, 5.224, 12.392], [8.029, 9.955, 10.369], [6.418, 1.572, 5.055], [9.166, 7.465, 5.201], [8.992, 1.413, 11.747], [3.431, 10.082, 6.449], [10.021, 4.987, 5.69], [7.791, 7.989, 5.915], [2.642, 0.963, 6.085], [6.151, 4.342, 5.081], [6.517, 0.387, 7.4], [6.547, 9.408, 10.861], [10.295, 9.111, 11.901], [4.411, 0.253, 9.311], [5.526, 3.872, 12.657], [9.66, 3.036, 7.61], [8.374, 4.285, 15.471], [9.029, 7.041, 8.362], [10.364, 6.546, 5.831], [6.956, 3.012, 5.625], [6.589, 1.735, 8.285], [8.534, 3.008, 5.228], [9.867, 3.431, 6.036], [10.103, 4.436, 12.269], [8.645, 10.241, 15.287], [7.341, 9.453, 5.362], [6.021, 7.334, 23.938], [8.413, 9.083, 21.931], [3.214, 0.334, 23.886], [3.783, 3.793, 18.54], [5.692, 2.084, 22.127], [9.83, 0.33, 22.416], [6.02, 0.335, 23.939], [3.164, 9.085, 21.929], [9.058, 6.996, 18.464], [4.175, 4.15, 16.547], [2.315, 3.838, 19.993], [1.16, 2.115, 20.0], [0.93, 1.409, 16.755], [7.165, 9.083, 23.516], [7.478, 7.471, 19.742], [6.326, 1.979, 19.998], [4.579, 7.334, 22.412], [4.13, 10.404, 17.236], [0.879, 9.219, 19.693], [2.441, 2.168, 18.037], [5.16, 8.456, 18.34], [5.692, 5.583, 22.126], [3.163, 2.085, 21.929], [0.772, 0.331, 23.942], [3.163, 5.587, 21.93], [2.447, 5.553, 18.084], [8.462, 3.835, 23.89], [6.487, 5.702, 20.079], [1.917, 5.581, 23.517], [6.021, 3.835, 23.94], [0.442, 9.083, 22.129], [2.267, 0.34, 19.832], [7.166, 5.583, 23.517], [1.916, 2.082, 23.517], [6.904, 4.431, 16.05], [7.166, 2.083, 23.517], [0.771, 3.832, 23.945], [3.212, 3.834, 23.885], [4.981, 7.228, 20.386], [5.172, 5.535, 18.406], [8.413, 2.085, 21.932], [3.735, 7.148, 18.708], [2.646, 7.936, 17.126], [3.213, 7.334, 23.888], [9.829, 7.332, 22.417], [4.58, 3.835, 22.413], [4.916, 2.128, 18.56], [10.383, 2.113, 18.389], [5.332, 3.88, 20.309], [1.058, 5.558, 19.956], [0.441, 5.582, 22.13], [7.949, 5.086, 18.906], [4.004, 8.918, 15.208], [10.218, 3.764, 20.326], [0.44, 2.082, 22.132], [5.737, 9.085, 16.512], [9.696, 9.041, 18.603], [4.913, 0.276, 20.178], [0.773, 7.332, 23.942], [1.918, 9.081, 23.516], [9.829, 3.832, 22.418], [7.956, 7.424, 16.853], [8.462, 7.334, 23.891], [8.462, 0.332, 23.889], [7.907, 2.412, 18.837], [6.343, 9.151, 19.862], [4.58, 0.335, 22.414], [8.775, 0.457, 18.637], [5.691, 9.085, 22.126], [10.226, 0.411, 20.281], [8.413, 5.586, 21.932], [2.126, 7.524, 19.815], [2.248, 4.582, 11.478], [8.779, 5.321, 12.954], [8.005, 2.018, 13.123], [1.744, 6.482, 16.636], [5.582, 5.3, 16.625], [1.375, 10.184, 17.575], [5.288, 6.921, 16.04], [7.05, 10.078, 15.415], [9.206, 3.765, 18.489], [9.182, 7.316, 15.584], [10.23, 7.224, 20.294], [8.344, 3.545, 13.978], [10.15, 0.178, 12.617], [9.342, 3.702, 16.603], [9.387, 8.882, 14.889], [4.077, 7.203, 14.76], [3.729, 0.738, 18.752], [1.048, 1.101, 13.032], [8.906, 0.699, 13.974], [0.095, 6.969, 16.56], [2.78, 9.6, 16.385], [4.753, 0.979, 12.104], [2.704, 5.952, 15.176], [3.262, 4.166, 15.023], [3.737, 1.331, 13.453], [4.551, 4.218, 13.876], [9.386, 0.569, 16.534], [2.088, 2.786, 14.981], [10.346, 5.329, 18.454], [7.472, 0.302, 20.276]]}, "structure_after_r2SCAN": {"cell_angstrom": [10.5, 10.5, 29.0], "elements": "Si Si O O Si O Si O O O O O Si O O O Si O O O O Si O O Si O O O O O Si O O O O O O Si O O Si O O O Si O O O O O O Si O Si O O O Si O Si Si O Si Si Si Si Si O Si O Si O O O O Hf O Hf O O Hf O O Hf Hf Hf O Hf Hf O Hf O O O O O O O O Hf Hf O O O Hf Hf O Hf O O O O O Hf O O Hf Hf O O O Hf O O O O O Hf O O O Hf Hf O O O O Hf Hf Hf O O O O O Al Al Al Al O O O Al Al O O Al O O Al Al O O O Al Al O Al O O O O O O", "tags": "111011001010100101001111001110011000111011100111001000000111101000000110222122221111121121111222212122212212221121122211112111211122212211212121111111111111111111111111111111", "positions_angstrom": [[9.979, 7.486, 11.236], [0.672, 4.716, 11.163], [9.497, 7.774, 9.744], [8.092, 8.083, 7.523], [0.147, 2.605, 8.794], [7.192, 9.487, 17.971], [3.524, 4.917, 7.548], [3.116, 3.634, 6.604], [6.268, 10.177, 12.074], [4.098, 6.416, 5.056], [4.663, 3.466, 11.261], [0.769, 2.7, 5.627], [5.76, 6.479, 11.859], [2.774, 8.664, 6.026], [2.64, 6.227, 7.189], [7.607, 1.799, 9.538], [5.498, 5.743, 5.689], [0.318, 3.769, 9.898], [1.29, 6.825, 5.101], [4.812, 10.078, 5.62], [5.563, 9.518, 9.592], [3.647, 4.613, 10.662], [0.657, 6.341, 11.057], [3.823, 0.47, 10.772], [6.309, 0.128, 5.815], [5.06, 5.32, 7.195], [8.835, 5.294, 14.617], [4.538, 5.954, 10.954], [3.358, 4.518, 9.107], [6.863, 2.955, 7.258], [2.055, 2.389, 6.583], [5.108, 1.662, 8.954], [5.163, 6.848, 13.285], [10.346, 6.828, 7.442], [1.585, 2.335, 8.142], [8.13, 5.674, 8.536], [2.113, -0.08, 15.22], [8.719, 0.802, 10.106], [6.283, 2.142, 12.587], [6.619, 6.899, 5.632], [2.376, 1.032, 13.995], [10.119, 1.15, 9.398], [6.572, 7.671, 11.169], [3.594, 10.123, 8.056], [2.75, 7.057, 5.795], [8.895, 6.805, 12.259], [6.723, 4.971, 12.293], [8.077, 9.824, 10.236], [6.418, 1.572, 5.055], [9.166, 7.465, 5.201], [9.054, 1.177, 11.689], [3.431, 10.082, 6.449], [10.021, 4.987, 5.69], [7.791, 7.989, 5.915], [2.642, 0.963, 6.085], [6.151, 4.342, 5.081], [6.517, 0.387, 7.4], [6.627, 9.259, 10.76], [10.435, 8.907, 11.905], [4.448, 0.192, 9.305], [5.624, 3.658, 12.54], [9.66, 3.036, 7.61], [8.478, 3.788, 15.354], [9.029, 7.041, 8.362], [10.364, 6.546, 5.831], [6.956, 3.012, 5.625], [6.589, 1.735, 8.285], [8.534, 3.008, 5.228], [9.867, 3.431, 6.036], [10.086, 4.286, 12.288], [8.743, 9.771, 15.187], [7.341, 9.453, 5.362], [6.3, 6.806, 23.873], [8.692, 8.555, 21.866], [3.492, -0.195, 23.82], [3.934, 3.311, 18.452], [5.971, 1.556, 22.062], [10.109, -0.198, 22.351], [6.3, -0.194, 23.873], [3.443, 8.557, 21.863], [9.224, 6.458, 18.375], [4.318, 3.684, 16.464], [2.51, 3.337, 19.943], [1.321, 1.63, 19.886], [1.038, 1.026, 16.643], [7.444, 8.555, 23.45], [7.657, 6.955, 19.676], [6.506, 1.457, 19.891], [4.858, 6.806, 22.346], [4.227, 9.917, 17.186], [1.086, 8.739, 19.51], [2.554, 1.712, 17.968], [5.315, 7.974, 18.278], [5.971, 5.055, 22.061], [3.442, 1.557, 21.864], [1.05, -0.198, 23.876], [3.442, 5.059, 21.864], [2.592, 5.075, 17.989], [8.74, 3.307, 23.825], [6.658, 5.187, 19.978], [2.196, 5.053, 23.451], [6.3, 3.307, 23.875], [0.721, 8.554, 22.063], [2.467, -0.162, 19.756], [7.445, 5.055, 23.451], [2.195, 1.553, 23.451], [7.066, 3.965, 16.074], [7.445, 1.555, 23.451], [1.05, 3.304, 23.879], [3.491, 3.305, 23.819], [5.166, 6.706, 20.315], [5.344, 5.033, 18.335], [8.692, 1.557, 21.867], [3.898, 6.65, 18.632], [2.684, 7.505, 17.129], [3.492, 6.806, 23.822], [10.108, 6.803, 22.351], [4.859, 3.307, 22.347], [5.043, 1.626, 18.507], [10.506, 1.644, 18.309], [5.574, 3.352, 20.255], [1.248, 5.055, 19.864], [0.72, 5.054, 22.064], [8.134, 4.574, 18.838], [4.05, 8.451, 15.173], [10.439, 3.241, 20.28], [0.72, 1.554, 22.066], [5.805, 8.638, 16.436], [9.845, 8.522, 18.524], [5.11, -0.241, 20.114], [1.052, 6.803, 23.876], [2.197, 8.552, 23.45], [10.108, 3.303, 22.352], [8.078, 6.89, 16.813], [8.741, 6.806, 23.826], [8.741, -0.196, 23.824], [8.061, 1.905, 18.734], [6.532, 8.637, 19.773], [4.86, -0.193, 22.348], [8.939, -0.064, 18.535], [5.97, 8.556, 22.06], [10.442, -0.103, 20.188], [8.692, 5.058, 21.866], [2.324, 7.046, 19.778], [2.273, 4.449, 11.519], [8.7, 5.187, 12.776], [7.941, 1.535, 13.042], [1.858, 6.028, 16.564], [5.724, 4.839, 16.55], [1.456, 9.775, 17.499], [5.349, 6.466, 16.034], [7.148, 9.585, 15.35], [9.348, 3.259, 18.338], [9.267, 6.815, 15.506], [10.424, 6.688, 20.207], [8.338, 2.934, 13.995], [10.222, -0.025, 12.525], [9.509, 3.238, 16.476], [9.51, 8.405, 14.894], [4.208, 6.759, 14.688], [3.898, 0.239, 18.704], [1.125, 0.846, 13.038], [8.926, 0.215, 13.852], [0.18, 6.419, 16.48], [2.847, 9.155, 16.331], [4.899, 0.782, 12.094], [2.837, 5.537, 15.109], [3.406, 3.769, 14.945], [3.866, 1.028, 13.47], [4.735, 3.985, 13.841], [9.49, 0.122, 16.426], [2.2, 2.41, 14.985], [10.529, 4.778, 18.379], [7.674, -0.217, 20.207]]}, "run_times": ["melt and quench of 2 cells with the learned potential PET-MAD, 64 runs (174 atoms): 3,056 to 6,190 s each on 4 vCPUs (AMD EPYC).", "r²SCAN relaxation, 128 runs (174 atoms): 103 to 1,002 s each on 16 vCPUs (AMD EPYC, Intel Xeon).", "HSE06 single point, 4 runs (174 atoms): 357 to 930 s each on 16 vCPUs (AMD EPYC, Intel Xeon)."]}